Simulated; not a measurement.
{"step": "Si3H8* → SiH3SiH2* + SiH3*", "covered_by": "Br*, 10 in the cell, or 6.5 a nm²", "face": "NbSi₂(10-12)", "about": "Part of a network of reactions for the thermal atomic layer deposition of NbSi2 on itself. The slab was cut from the crystal at rev-vdW-DF2's lattice (a = 4.810, c = 6.607 Å), and is 7.6 Å thick, with its lowest 52% of atoms held and Si outermost. In rev-vdW-DF2 it had the lowest surface energy, by only 1 to 3%, of 24 endings of 6 low-index faces that aren't polar, each in its smallest cell, at chemical potentials midway between those of the film's equilibria with its two neighbouring solids. In rev-vdW-DF2's tests of this slab with Cl, CO and an adatom, a finer k-mesh than the energies' moved an energy of adsorption by up to 0.006 eV (0.5%), a wider cell (where the site was the same) by 0.01 eV (1.0%), and more held layers by 0.03 eV (2.5%), where the percentages are of those energies' mean size.", "method": "Plane-wave PAW DFT in our DFT code. rev-vdW-DF2 made the structures and vibrations, from starts that learned potentials proposed, and r²SCAN+rVV10, optB88-vdW and RPBE are single points on those structures. optB88-vdW is close kin to rev-vdW-DF2, so their agreement shows little. RPBE has no dispersion, so it binds large fragments too weakly, to the slab and to each other. A star marks what is adsorbed. Energies are electronic, with no zero-point energy unless they say so. PET-MAD ran with D3 dispersion. The slab is Nb27Si60, with its lowest 45 atoms held, in a cell of 1.53 nm² by 25 Å, with a dipole correction. Its k-mesh is 2×2 shifted for structures and 3×3 shifted for energies, which are extrapolated from a Gaussian smearing of 0.2 eV. Each energy had a search for lower electronic states. rev-vdW-DF2's also tested for a magnet, and the other methods have spin only where it found one. In a bond or a structure the slab's atoms are marked (s) and the layer's (l), and z is from the slab's highest atom under the layer alone. Atoms count as bonded within 1.22 times the sum of their covalent radii plus 0.1 Å, and hollows of different stacking aren't told apart. Wavenumbers are with the slab held still, so by the reduced mass the stretch of a bond to one of its atoms is too low, by up to about half where that atom is much the lighter. The layer is held still too, so the stretch of a heavy atom's bond to one of its light atoms can be several times too low. The layer's copies are spectators, and whatever the equation names is added to them. Every structure has that same count, which stay whole on the slab but are arranged anew, and its energy is taken against the layer alone, as its own search arranged it, which needn't be the lowest way. What is added can squeeze the spectators into the rest of a small cell, which can cost more than on a wide face at this coverage. Only a metal atom that is added, bare or in a complex, may bond to spectators, and not if one of its ligands is their like. Any other bond to one counts as another species, and so as another step. Whether such a layer would form, or last at a process's temperature, isn't tested here. Each reactant and product is at its lowest found, in a cell of its own with the whole layer. But Si3H8* was sought by landing the free molecule, so a lower form may lie behind a barrier. A path may pass through such a form, and the values still count from the given one.", "the_layer_alone_in_rev-vdW-DF2": {"copies_by_their_bonds": {"Br to 1 Nb and 1 Si": 6, "Br to 1 Si": 3, "Br to 1 Nb and 2 Si": 1}, "it_rebuilds_the_face": "It moves atoms of the slab by up to about 1.2 Å."}, "search": "The learned potential PET-MAD began 18 scans and 40 guesses with the bonds half made, tried tops in 80 further arrangements of the spectators, and refined the lowest. DFT tried 1 of its lowest paths, and a lower one may exist. Moves between sites, of the spectators too, are taken to be faster than the step.", "known_errors": ["Against 15 barriers of small molecules on Ru, Rh, Ir and NiAl, derived from measurements (three are those of functionals that match molecular beams, one of them RPBE), the mean absolute error was 0.41 eV (46% of the mean size) in rev-vdW-DF2, 0.50 (55%) in r²SCAN+rVV10, 0.35 (39%) in optB88-vdW and 0.16 (18%) in RPBE. On average rev-vdW-DF2 put the 7 from the gas 0.56 eV (77%) too low, the 5 splittings on the surface 0.29 eV (31%) too low and the 3 recombinations 0.28 eV (22%) too high. In rev-vdW-DF2, 29 differences between them of over 0.2 eV (0.87 on average) were 58% off, and 86% had the right sign. So rev-vdW-DF2 missed our pass mark (0.2 eV and 25%, with differences under 50% off and 85% right in sign). RPBE met it. Trends between faces are barely tested. No measured case had a halogen, a precursor or a large ligand, or was on Mo or a silicide.", "That check is of clean faces. Among spectators only two values were checked, water's binding among O on Ru and CO's barrier to burning among O on Rh (with 0.44 of a layer, against the measured 0.5), and the mean absolute error was 0.18 eV (20% of the mean size) in rev-vdW-DF2, 0.33 (37%) in r²SCAN+rVV10, 0.18 (21%) in optB88-vdW and 0.27 (30%) in RPBE. These are too few for a pass.", "A lower arrangement may exist. A fragment that is no step's reactant has seldom had such a start.", "Of 161 random states and tops on covered faces, a search twice as long from another seed found one lower by over 0.1 eV for 29 (18%), by 1.12 eV at most, and only a higher one for 25. It found one for 1 of the 2 that had none.", "In 14 random cases with no spin in the narrower cells, VASP's r²SCAN+rVV10 gave the saddles' heights over their two ends within 0.008 eV of this program's on average (1.0% of their mean size), and 0.04 eV at worst."], "outcome": "On the lowest proposed path DFT couldn't converge this step's saddle, so the barrier is only an estimate, which may be too high or too low. The top is no stationary point: DFT relaxed it with its reacting coordinates held where PET-MAD's path was highest, and with springs on any other bond within the adsorbate that was about to part. ", "top_above_the_reactants_eV": {"clean": {"rev-vdW-DF2": 0.0, "r²SCAN+rVV10": 0.0, "optB88-vdW": 0.0, "RPBE": 0.0}}, "top_above_the_free_molecule_eV": {"clean": {"rev-vdW-DF2": -1.53, "r²SCAN+rVV10": -1.59, "optB88-vdW": -1.12, "RPBE": -0.15}}, "top_above_the_products_eV": {"clean": {"rev-vdW-DF2": 0.98, "r²SCAN+rVV10": 1.1, "optB88-vdW": 0.96, "RPBE": 0.94}}, "reaction_energy_eV": {"covered": {"rev-vdW-DF2": -0.48, "r²SCAN+rVV10": -0.35, "optB88-vdW": -0.07, "RPBE": 0.64, "range": "1.12 eV, 291% of their mean size (0.41 eV without RPBE)", "signs": "differ, but only by RPBE's"}, "clean": {"rev-vdW-DF2": -0.98, "r²SCAN+rVV10": -1.1, "optB88-vdW": -0.96, "RPBE": -0.93}}, "entrance": {"about": "A rough estimate of what it costs to get through the layer. PET-MAD pressed the molecule through the layer onto the slab and lifted it off in several ways, and DFT relaxed only the highest point of the lowest one or two, with the height of its centre held and springs that keep its bonds from stretching far, which can raise it. A point whose layer then moved by over 0.8 Å is passed over, so the easiest way in may be lower. It lay 2.0 Å from the slab. That is no saddle, it includes any rearranging of the layer, and the factor has no entropy. The layer moved by up to 0.3 Å in that relaxation, so a point further in may lie higher.", "above_the_free_molecule_eV": {"rev-vdW-DF2": 0.7, "r²SCAN+rVV10": 0.83, "optB88-vdW": 0.61, "RPBE": 1.75, "range": "1.14 eV, 117% of their mean size (0.22 eV without RPBE)", "signs": "agree"}, "°C": [200, 300, 400], "log10_Boltzmann_factor": {"rev-vdW-DF2": [-7.5, -6.2, -5.3], "r²SCAN+rVV10": [-8.9, -7.3, -6.3], "optB88-vdW": [-6.5, -5.4, -4.6], "RPBE": [-18.7, -15.4, -13.1], "range": [12.2, 10.0, 8.5], "range_without_RPBE": [2.4, 1.9, 1.7]}}, "in_rev-vdW-DF2": {"apart": {"Si3H8*": "it lies clear of the slab", "SiH3SiH2*": "Si to 2 Nb and 2 Si; H to 1 Nb (×2)", "SiH3*": "Si to 2 Nb and 1 Si; H to 1 Nb"}, "at_the_top": {"bonds_to_the_slab_Å": {"Si1–Si(s)": [2.63], "Si1–Nb(s)": [2.68, 2.75], "H2–Nb(s)": [1.88], "H3–Nb(s)": [1.89], "Si5–Si(s)": [2.75, 2.77], "Si8–Si(s)": [2.31], "Si8–Nb(s)": [2.81], "H9–Nb(s)": [1.88]}, "own_bonds_Å": {"Si1–H2": 1.73, "Si1–H3": 1.71, "Si1–H4": 1.49, "Si1–Si5": 2.29, "Si5–H6": 1.51, "Si5–H7": 1.51, "Si8–H9": 1.61, "Si8–H10": 1.49, "Si8–H11": 1.49}, "bader_charge_e": -0.47, "bader_charges_e": {"Si1": 1.27, "Si5": 1.25, "Si8": 1.75}, "work_function_eV": {"the_layer_alone": 4.99, "with_it": 5.02}, "wavenumbers_cm-1": "218i 116 146 159 174 184 235 293 314 369 434 468 477 506 546 594 612 647 697 718 878 928 974 1099 1366 1448 1476 1577 2040 2061 2133 2146 2166", "to_the_nearest_spectators_Å": ["H9–Br(l) 2.57", "H3–Br(l) 2.89", "H3–Br(l) 2.97"]}}, "notes": ["Si3H8* is bound differently on the clean face (Si to 2 Nb and 1 Si (×2); H to 1 Nb (×4); Si to 1 Si), so the two faces' values are of unlike states.", "The clean face's top is no saddle.", "In RPBE the reactant lies above the free molecule at this structure, so barriers and rates from that state mean little there."], "doubts": ["Some of these results are doubtful; see the notes after them."], "notes_on_the_results": {"doubts": ["Si3H8*, with the layer, moves an atom of the slab by about 1.21 Å, so it doesn't simply lie on the face as that was cut.", "In rev-vdW-DF2 1 of 5 starts of Si3H8* didn't stay as they were. The lowest of those became SiH3SiH2SiH2* + H*, 0.05 eV above the given state, which may be short-lived.", "In rev-vdW-DF2 2 of 5 starts of Si3H8* on the clean face didn't stay as they were. The lowest of those became SiH3SiH2* + SiH2* + H*, 0.49 eV below the given state, which may be short-lived.", "On PET-MAD 33 of 112 starts of Si3H8* on the clean face broke up, so it may split as it lands. Its state is only the lowest that stayed whole.", "SiH3SiH2*, with the layer, moves an atom of the slab by about 1.19 Å, so it doesn't simply lie on the face as that was cut.", "In rev-vdW-DF2 1 of 6 starts of SiH3SiH2* didn't stay as they were. The lowest of those became SiH3SiH* + H*, 0.14 eV above the given state, which may be short-lived.", "In rev-vdW-DF2 1 of 6 starts of SiH3SiH2* on the clean face didn't stay as they were. The lowest of those became SiH2SiH2* + H*, 0.20 eV above the given state, which may be short-lived.", "SiH3*, with the layer, moves an atom of the slab by about 1.22 Å, so it doesn't simply lie on the face as that was cut.", "The top, with the layer, moves an atom of the slab by about 1.01 Å, so it doesn't simply lie on the face as that was cut."]}, "run_times": ["a search for a fragment's layers with the learned potential PET-MAD (109 atoms): 3,248 s on 16 vCPUs (AMD EPYC).", "anneals by molecular dynamics, and relaxations with a learned potential, and not DFT (97 atoms): 101 s on one shared H100.", "relaxations with a learned potential, and not DFT (97 atoms): 2 s on one shared H100.", "rev-vdW-DF2 relaxation of a slab in our DFT code, 5 runs (97 atoms): 84 to 254 s each on 16 vCPUs (AMD EPYC, Intel Xeon).", "rev-vdW-DF2 single point on a slab in our DFT code, with a search for lower electronic states, 3 runs (97 to 108 atoms): 35 to 767 s each on 16 vCPUs (AMD EPYC, Intel Xeon).", "a search for a fragment's poses with the learned potential PET-MAD (98 atoms): 1,390 s on 16 vCPUs (AMD EPYC).", "a search for a step's saddles with the learned potential PET-MAD, 2 runs (98 to 108 atoms): 1,120 to 2,026 s each on 16 vCPUs (AMD EPYC, Intel Xeon).", "a search for a fragment's poses among spectators with the learned potential PET-MAD (108 atoms): 1,365 s on 16 vCPUs (AMD EPYC).", "rev-vdW-DF2 search for a saddle and its ends in our DFT code, with the learned potential PET-MAD choosing the steps (108 atoms): 1,465 s on 16 vCPUs (Intel Xeon).", "r²SCAN+rVV10 single point on a slab in our DFT code, with a search for lower electronic states, 2 runs (97 to 108 atoms): 182 to 207 s each on 16 vCPUs (AMD EPYC, Intel Xeon).", "optB88-vdW single point on a slab in our DFT code, with a search for lower electronic states, 2 runs (97 to 108 atoms): 50 to 134 s each on 16 vCPUs (AMD EPYC, Intel Xeon).", "RPBE single point on a slab in our DFT code, with a search for lower electronic states, 2 runs (97 to 108 atoms): 42 to 62 s each on 16 vCPUs (AMD EPYC, Intel Xeon).", "rev-vdW-DF2 force constants of an adsorbate by finite differences in our DFT code, 2 runs (108 atoms): 653 to 887 s each on 16 vCPUs (Intel Xeon)."]}